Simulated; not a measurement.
{"material": "amorphous SiO₂/largely crystalline HfO₂ with an oxide layer of 75% Zr and 25% Mg", "family": "dipole layers between amorphous silica and largely crystalline hafnia", "design": {"dopant": "Mg", "codopant": "Zr", "share": 75}, "added_cations_1e14_per_cm2": {"Mg": 1.81, "Zr": 5.44}, "method": "Learned potentials made this structure. NEP89 quenched the two films, and PET-MAD relaxed them, and then, with every mass set to 25 u, melted the middle of the stack at 5000 K, held it at 3200 K for 4.5 ps, cooled it to 1400 K in 9 ps and then to 100 K, and relaxed it. r²SCAN at 500 eV (PAW, Γ point, dipole correction) then relaxed it for up to 12 steps, towards 0.12 eV/Å. Atoms tagged 0 stayed where the potentials put them, and those tagged 2 moved as one body. The undoped stacks' and crystalline oxides' values were calculated beforehand in the DFT code, with the same PAW files. A threshold shift is the vacuum step of a blank, which is the same stack with a layer of HfO₂, less this stack's.", "check_against_measurements": "This method missed its check: for six elements, differences between mean shifts were 0.32 V off, where 0.25 was allowed and predicting no change gives 0.44. That supports a large change's direction, and not its size. The other quantities are unchecked. No measured shift was compared for Zr.", "limits": "There is no silicon channel, gate metal or fixed charge, and the layer was put at the interface by hand. The potentials have no explicit long-range electrostatics. PET-MAD's energies favour large dipoles more than r²SCAN's do, so it probably exaggerates differences between layers. The slab's free faces can set its gap. The melt's height is fixed by an assumed volume for each oxide, which the added thickness mostly repeats.", "note": "This is one small glass. Its step scatters from glass to glass by 0.6 to 1.2 V, depending on the layer, so only the mean of many is a prediction. A state's shares are as the DFT code divides it among the atoms, and another division would give other shares.", "zero_of_the_shifts": "The blank only adds HfO₂ to HfO₂, which should shift nothing, yet its vacuum step lies 0.26 ± 0.05 V from that of the stack with no layer, for an unknown cause. So the zero of these shifts is unsure by about that much, and those from the blank were mostly more negative than the measured ones. This layer's mean shift is negative from the blank and positive from the stack with no layer, so the calculation doesn't show which way it moves a threshold.", "threshold_shift_of_all_cells_V": {"mean": -0.092, "standard_error": 0.061, "cells": 128, "mean_from_the_stack_with_no_layer": 0.173}, "r2SCAN": {"vacuum_step_hafnia_less_silica_eV": -1.188, "slab_gap_eV": 4.325, "highest_filled_state_shares": {"O": 0.94, "Si": 0.01, "Hf": 0.01, "Zr": 0.03, "Mg": 0.01}, "lowest_empty_state_shares": {"O": 0.39, "Si": 0.0, "Hf": 0.6, "Zr": 0.01, "Mg": 0.0}, "threshold_shift_V": 0.238, "largest_force_left_eV_per_angstrom": 0.071, "dopants": {"Mg": {"effective_coordination_number": 4.4, "oxygen_bond_angstrom": 2.01, "share_of_its_oxygens_on_Si": 0.44, "share_of_its_oxygens_on_Hf": 0.44}, "Zr": {"effective_coordination_number": 5.34, "oxygen_bond_angstrom": 2.091, "share_of_its_oxygens_on_Si": 0.34, "share_of_its_oxygens_on_Hf": 0.78}}, "Si_O_Si_bridges": 42, "oxygens_on_one_Si": 12, "O_O_bonds": 0}, "structure_from_the_learned_potentials": {"cell_angstrom": [10.5, 10.5, 28.0], "elements": "O O O O Si O O Si O O O Si O O Si O O Si O O O O O O O O O O Si O Si O Si O O Si O Si O O O O Si O Si O O Si O O Si Si Si O O Si O O O O O Si Si O Si Si O Si Si Si O O O O O O O O O O Hf Hf Hf Hf Hf O Hf O O Hf Hf O O O O O O O O Hf O O O Hf Hf O Hf O O Hf Hf O Hf O O Hf O O O O O O Hf O O Hf Hf Hf O O Hf Hf Hf O Hf O O O O O O O O O Zr Zr O O O O O Zr O O O Mg O Mg Zr O O Zr O O O Zr", "tags": "0100001010110000100011001011011001110111011010101010100011111110001101102121212122212111221212222211221212211112222121111221121121112222111112211111111111111111111111", "positions_angstrom": [[1.927, 1.31, 7.529], [8.013, 9.631, 12.369], [3.949, 4.829, 5.758], [0.362, 1.265, 5.408], [1.901, 1.433, 5.896], [4.692, 8.739, 5.273], [7.184, 5.854, 12.286], [2.369, 4.428, 5.887], [8.454, 4.245, 10.762], [0.579, 6.617, 7.331], [0.332, 9.834, 12.062], [4.443, 6.579, 15.844], [9.398, 4.539, 7.108], [5.057, 4.369, 7.958], [8.849, 8.543, 5.953], [2.846, 0.21, 5.381], [2.46, 8.599, 10.982], [0.757, 1.27, 8.645], [10.086, 7.746, 5.232], [2.122, 8.178, 5.752], [8.763, 1.594, 11.266], [6.352, 5.298, 9.855], [7.41, 8.107, 5.32], [7.438, 3.297, 8.334], [5.557, 2.748, 9.988], [5.612, 6.641, 6.567], [4.734, 8.176, 9.71], [1.869, 5.234, 13.27], [5.364, 5.053, 6.527], [2.297, 4.531, 10.739], [3.612, 2.009, 12.64], [6.166, 9.104, 7.392], [8.04, 3.655, 6.857], [3.824, 3.657, 12.607], [0.142, 5.066, 9.447], [8.972, 8.29, 9.217], [9.86, 1.13, 7.84], [8.995, 3.141, 11.822], [7.649, 7.529, 14.024], [0.825, 2.612, 9.495], [2.357, 2.89, 5.334], [8.311, 9.736, 9.764], [7.64, 5.671, 10.758], [6.804, 4.389, 6.046], [3.001, 5.011, 12.122], [1.598, 4.3, 7.343], [3.813, 1.33, 11.154], [5.981, 8.136, 6.084], [6.387, 0.572, 11.222], [1.528, 5.65, 5.133], [5.186, 1.228, 10.311], [9.491, 1.085, 6.253], [6.126, 3.916, 9.064], [8.904, 10.156, 5.802], [3.611, 9.394, 7.579], [0.962, 7.053, 5.814], [4.629, 1.209, 13.569], [10.487, 8.302, 9.852], [8.28, 6.996, 9.985], [1.138, 0.066, 9.644], [3.878, 6.377, 11.755], [7.995, 0.145, 11.105], [3.961, 7.975, 11.177], [8.875, 8.168, 7.527], [4.966, 9.235, 8.47], [0.256, 5.11, 7.846], [4.94, 8.59, 12.341], [0.852, 3.936, 10.377], [3.306, 9.262, 5.98], [0.999, 9.318, 10.661], [5.113, 0.244, 9.063], [8.444, 2.309, 6.033], [2.685, 6.61, 22.805], [6.1, 8.112, 18.826], [2.681, 1.36, 22.808], [4.416, 5.496, 17.128], [6.182, 9.05, 22.864], [7.979, 8.672, 17.308], [4.43, 1.4, 20.854], [4.569, 7.954, 16.801], [9.683, 5.238, 21.334], [4.433, 2.653, 22.438], [0.934, 7.902, 22.436], [1.08, 6.712, 18.695], [7.932, 7.902, 22.435], [0.804, 10.339, 17.314], [4.442, 6.85, 18.785], [10.038, 2.497, 17.698], [7.932, 1.402, 20.853], [0.933, 2.652, 22.436], [1.057, 10.484, 14.018], [2.683, 9.05, 22.867], [2.466, 10.066, 15.258], [0.934, 4.124, 21.048], [0.929, 1.401, 20.852], [2.683, 3.801, 22.865], [9.681, 6.606, 22.806], [7.93, 6.652, 20.851], [9.678, 5.433, 19.189], [7.965, 7.112, 18.752], [6.181, 6.609, 22.806], [9.683, 3.798, 22.859], [2.626, 0.13, 19.186], [2.685, 10.488, 21.339], [1.055, 6.606, 14.857], [6.182, 1.36, 22.808], [6.182, 5.239, 21.335], [7.867, 3.746, 15.865], [9.613, 0.373, 19.269], [9.57, 4.443, 17.357], [6.168, 9.564, 17.193], [7.932, 9.375, 21.048], [6.183, 10.489, 21.338], [9.683, 9.046, 22.859], [6.183, 3.8, 22.862], [8.046, 1.486, 18.673], [4.43, 6.65, 20.849], [0.956, 5.25, 17.326], [10.478, 1.751, 14.642], [9.893, 7.922, 18.656], [1.243, 7.813, 16.75], [4.432, 4.123, 21.048], [4.432, 7.901, 22.436], [4.368, 0.089, 17.298], [7.708, 0.846, 16.785], [7.933, 2.653, 22.436], [9.902, 8.849, 16.741], [8.506, 1.915, 15.166], [4.433, 9.373, 21.049], [9.855, 6.375, 13.14], [0.906, 1.31, 18.695], [4.243, 1.478, 18.73], [9.684, 10.488, 21.336], [0.936, 9.375, 21.049], [2.683, 5.238, 21.335], [7.932, 4.125, 21.047], [6.262, 0.461, 19.067], [8.56, 3.495, 13.334], [7.79, 3.431, 18.462], [2.756, 7.985, 18.774], [2.368, 3.52, 15.638], [9.683, 1.356, 22.808], [0.932, 6.649, 20.851], [9.705, 9.893, 14.899], [1.182, 3.406, 14.254], [8.423, 5.578, 14.229], [10.24, 4.709, 15.172], [2.78, 5.46, 19.232], [9.647, 7.257, 15.486], [2.502, 2.55, 18.464], [0.121, 3.485, 11.774], [6.004, 10.288, 13.474], [2.086, 1.711, 13.142], [5.117, 2.93, 17.728], [6.011, 9.51, 15.221], [2.745, 4.212, 17.463], [5.65, 6.066, 14.934], [5.889, 6.994, 13.21], [2.659, 9.409, 17.157], [6.166, 5.527, 19.148], [0.988, 8.313, 13.897], [9.345, 8.378, 13.46], [3.043, 6.667, 15.126], [7.98, 5.863, 17.19], [7.342, 1.164, 13.911], [6.39, 4.378, 17.375]]}, "structure_after_r2SCAN": {"cell_angstrom": [10.5, 10.5, 28.0], "elements": "O O O O Si O O Si O O O Si O O Si O O Si O O O O O O O O O O Si O Si O Si O O Si O Si O O O O Si O Si O O Si O O Si Si Si O O Si O O O O O Si Si O Si Si O Si Si Si O O O O O O O O O O Hf Hf Hf Hf Hf O Hf O O Hf Hf O O O O O O O O Hf O O O Hf Hf O Hf O O Hf Hf O Hf O O Hf O O O O O O Hf O O Hf Hf Hf O O Hf Hf Hf O Hf O O O O O O O O O Zr Zr O O O O O Zr O O O Mg O Mg Zr O O Zr O O O Zr", "tags": "0100001010110000100011001011011001110111011010101010100011111110001101102121212122212111221212222211221212211112222121111221121121112222111112211111111111111111111111", "positions_angstrom": [[1.927, 1.31, 7.529], [8.052, 9.648, 12.266], [3.949, 4.829, 5.758], [0.362, 1.265, 5.408], [1.901, 1.433, 5.896], [4.692, 8.739, 5.273], [7.218, 5.868, 12.245], [2.369, 4.428, 5.887], [8.492, 4.27, 10.685], [0.579, 6.617, 7.331], [0.348, 9.862, 11.975], [4.53, 6.708, 15.688], [9.398, 4.539, 7.108], [5.057, 4.369, 7.958], [8.849, 8.543, 5.953], [2.846, 0.21, 5.381], [2.491, 8.614, 10.934], [0.757, 1.27, 8.645], [10.086, 7.746, 5.232], [2.122, 8.178, 5.752], [8.834, 1.623, 11.165], [6.377, 5.323, 9.829], [7.41, 8.107, 5.32], [7.438, 3.297, 8.334], [5.56, 2.78, 9.985], [5.612, 6.641, 6.567], [4.77, 8.177, 9.692], [1.909, 5.296, 13.138], [5.364, 5.053, 6.527], [2.372, 4.528, 10.65], [3.693, 2.074, 12.582], [6.166, 9.104, 7.392], [8.04, 3.655, 6.857], [3.902, 3.716, 12.522], [0.17, 5.085, 9.443], [9.002, 8.3, 9.192], [9.86, 1.13, 7.84], [9.05, 3.164, 11.727], [7.731, 7.609, 13.935], [0.829, 2.62, 9.475], [2.357, 2.89, 5.334], [8.37, 9.765, 9.689], [7.676, 5.691, 10.719], [6.804, 4.389, 6.046], [3.063, 5.049, 12.028], [1.598, 4.3, 7.343], [3.858, 1.324, 11.124], [5.981, 8.136, 6.084], [6.451, 0.611, 11.127], [1.528, 5.65, 5.133], [5.215, 1.247, 10.259], [9.491, 1.085, 6.253], [6.136, 3.937, 9.058], [8.904, 10.156, 5.802], [3.611, 9.394, 7.579], [0.962, 7.053, 5.814], [4.737, 1.332, 13.52], [10.522, 8.285, 9.808], [8.301, 7.019, 9.957], [1.165, 0.058, 9.605], [3.932, 6.406, 11.668], [8.055, 0.177, 11.022], [3.991, 8.001, 11.147], [8.875, 8.168, 7.527], [4.966, 9.235, 8.47], [0.256, 5.11, 7.846], [4.969, 8.64, 12.295], [0.911, 3.952, 10.338], [3.306, 9.262, 5.98], [1.03, 9.306, 10.604], [5.113, 0.26, 9.022], [8.444, 2.309, 6.033], [2.82, 6.852, 22.583], [6.212, 8.341, 18.618], [2.816, 1.603, 22.586], [4.474, 5.646, 16.974], [6.318, 9.293, 22.642], [8.111, 8.844, 17.109], [4.565, 1.643, 20.632], [4.638, 8.095, 16.61], [9.818, 5.481, 21.111], [4.568, 2.896, 22.216], [1.069, 8.145, 22.213], [1.207, 6.934, 18.482], [8.067, 8.146, 22.213], [0.937, 10.55, 17.083], [4.554, 7.064, 18.579], [10.16, 2.701, 17.499], [8.067, 1.645, 20.631], [1.068, 2.895, 22.214], [1.139, 10.553, 13.882], [2.818, 9.293, 22.645], [2.61, 10.174, 15.052], [1.07, 4.367, 20.825], [1.064, 1.644, 20.63], [2.818, 4.044, 22.643], [9.817, 6.85, 22.584], [8.065, 6.895, 20.629], [9.846, 5.626, 18.969], [8.065, 7.309, 18.526], [6.316, 6.852, 22.583], [9.818, 4.041, 22.637], [2.753, 0.342, 18.96], [2.82, 10.731, 21.116], [1.158, 6.68, 14.771], [6.318, 1.603, 22.586], [6.318, 5.482, 21.112], [7.9, 3.926, 15.645], [9.744, 0.595, 19.045], [9.676, 4.64, 17.164], [6.338, 9.799, 17.042], [8.068, 9.618, 20.826], [6.318, 10.732, 21.116], [9.818, 9.29, 22.637], [6.318, 4.043, 22.64], [8.178, 1.739, 18.476], [4.566, 6.893, 20.626], [1.076, 5.515, 17.038], [10.539, 1.832, 14.49], [10.011, 8.113, 18.476], [1.394, 8.014, 16.579], [4.568, 4.366, 20.826], [4.568, 8.144, 22.213], [4.511, 0.28, 17.091], [7.804, 1.02, 16.619], [8.068, 2.896, 22.214], [10.037, 9.022, 16.571], [8.57, 2.078, 14.966], [4.568, 9.616, 20.827], [9.9, 6.443, 13.012], [1.041, 1.512, 18.47], [4.378, 1.686, 18.508], [9.82, 10.731, 21.114], [1.072, 9.618, 20.827], [2.818, 5.481, 21.113], [8.067, 4.368, 20.824], [6.395, 0.684, 18.88], [8.605, 3.525, 13.227], [7.929, 3.672, 18.221], [2.881, 8.206, 18.606], [2.427, 3.62, 15.494], [9.818, 1.599, 22.586], [1.067, 6.892, 20.629], [9.802, 9.984, 14.741], [1.224, 3.482, 14.121], [8.461, 5.675, 14.136], [10.298, 4.784, 15.024], [2.878, 5.674, 19.018], [9.776, 7.382, 15.373], [2.644, 2.762, 18.27], [0.176, 3.518, 11.735], [6.074, 10.368, 13.359], [2.158, 1.782, 13.044], [5.31, 3.09, 17.509], [6.134, 9.594, 15.085], [2.803, 4.421, 17.266], [5.788, 6.135, 14.872], [5.984, 7.087, 13.142], [2.801, 9.606, 16.968], [6.303, 5.761, 18.913], [1.087, 8.377, 13.78], [9.44, 8.431, 13.348], [3.174, 6.752, 14.894], [8.108, 6.053, 16.96], [7.445, 1.211, 13.758], [6.478, 4.6, 17.114]]}, "run_times": ["melt and quench of 2 cells with the learned potential PET-MAD, 64 runs (166 atoms): 2,265 to 5,915 s each on 4 vCPUs (AMD EPYC, Intel Xeon).", "r²SCAN relaxation, 128 runs (166 atoms): 116 to 1,186 s each on 16 vCPUs (AMD EPYC, Intel Xeon).", "HSE06 single point, 4 runs (166 atoms): 663 to 795 s each on 16 vCPUs (AMD EPYC, Intel Xeon)."]}